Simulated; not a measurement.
{"formula": "Cr2Ni9Sn", "space_group": "P4/mmm", "property": "Bader charges", "method": {"name": "r²SCAN, with Bader's analysis of the density", "program": "our DFT code", "known_error": "In our tests on over 100 crystals, our DFT code's and VASP's mean charges of an element differed by 0.01 e in the median, and by about 0.3 e at most, in perchlorates, where our DFT code's match a calculation with all the electrons."}, "notes": ["Sites are numbered by element in the order of the structure's list, and are given only where an element's atoms differ by 0.05 e or more.", "A Bader charge is not an oxidation state: in a salt it's usually smaller, and in an alloy it also counts how the atoms share the space.", "Our own script averages the atoms' charges, and gives any maximum of the density on a bond between two like atoms of a non-metal or metalloid to those atoms.", "Electrons between the atoms, as in an electride, count as an atom's unless the density has a maximum there.", "The values leave out spin–orbit coupling.", "The remaining notes are on the crystal's structure and ground state.", "r²SCAN puts the magnetic metals Cr, Fe and Co too low in energy beside many of their compounds, so one that has been made can seem unstable, most of all where that element is among its competing phases.", "r²SCAN can give a metal moments that are too large, or that the real one lacks, and can choose the wrong order."], "structure": {"cell": {"a": 3.589, "c": 10.715}, "sites": [["Cr", "2g", 0, 0, 0.3387], ["Ni", "1c", 0.5, 0.5, 0], ["Ni", "2e", 0, 0.5, 0.5], ["Ni", "2h", 0.5, 0.5, 0.3385], ["Ni", "4i", 0, 0.5, 0.1782], ["Sn", "1a", 0, 0, 0]], "relaxed_in": "r²SCAN", "starting_structure": "a calculated one from the Alexandria database"}, "values": {"mean_charges_e": {"Cr": 0.85, "Ni": -0.25, "Sn": 0.57}, "charges_of_unlike_sites_e": {"Ni1": -0.24, "Ni2": -0.29, "Ni3": -0.26, "Ni4": -0.24}, "mean_basin_volumes_Å3": {"Cr": 9.8, "Ni": 11.6, "Sn": 14.5}}, "ground_state": {"method": "r²SCAN", "program": "our DFT code", "energy_above_hull_meV_per_atom": 30, "magnetic_order": "ferromagnetic"}, "run_times": {"this_property": ["Our DFT code, r²SCAN single point with Bader charges (12 atoms, 784 k-points, spin-polarised): 64 s on 16 vCPUs (AMD EPYC)."]}}